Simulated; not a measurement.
{"formula": "Ca3FeN3", "space_group": "Cmcm", "property": "electric field gradients and quadrupole couplings", "method": {"name": "r²SCAN", "program": "dft", "known_error": "In our tests on 74 crystals, none a known magnet or with a U, 83 quadrupole couplings lay typically 10% from the measured ones, but small ones can be far off, and in four salts with nearly degenerate d orbitals Fe's Mössbauer splittings were mostly 1.6 to 3 times too large."}, "notes": ["The gradients are for atoms at rest. Vzz is the tensor's principal value of largest size. A coupling is the size of eQVzz/h, for the isotope's tabulated quadrupole moment Q (Stone, IAEA, INDC(NDS)-0833, 2021). A site's number counts its element's sites in the structure's order.", "The gradients are those of the magnetic state, whose order, uneven filling of the orbitals or slight distortion can give a site a gradient or an asymmetry that the structure's symmetry forbids. Where it makes a site's atoms differ, the largest is given. An NQR line leaves out the hyperfine field of that order, which would split it.", "The remaining notes are on the crystal's structure and ground state.", "r²SCAN can choose the wrong magnetic order, or give one to a crystal that really has none."], "caution": "Some of these results are doubtful; see the notes after them.", "structure": {"cell": {"a": 8.561, "b": 9.966, "c": 4.991}, "sites": [["Ca", "4c", 0, 0.1079, 0.25], ["Ca", "8g", 0.2206, 0.3795, 0.25], ["Fe", "4c", 0, 0.6938, 0.25], ["N", "4c", 0, 0.8744, 0.25], ["N", "8g", 0.1984, 0.6317, 0.25]], "relaxed_in": "r²SCAN", "starting_structure": "a calculated one from the Open Quantum Materials Database"}, "values": {"sites": {"Ca1": {"Vzz_1e21_V_per_m2": 3.13, "asymmetry": 0.85, "isotope": "43Ca", "quadrupole_coupling_size_MHz": 3.08, "highest_NQR_line_MHz": 0.609}, "Ca2": {"Vzz_1e21_V_per_m2": 3.77, "asymmetry": 0.48, "isotope": "43Ca", "quadrupole_coupling_size_MHz": 3.72, "highest_NQR_line_MHz": 0.778}, "Fe": {"Vzz_1e21_V_per_m2": -10.5, "asymmetry": 0.28}, "N1": {"Vzz_1e21_V_per_m2": -3.06, "asymmetry": 0.91, "Vzz_axis": "along a", "isotope": "14N", "quadrupole_coupling_size_MHz": 1.51, "highest_NQR_line_MHz": 1.48}, "N2": {"Vzz_1e21_V_per_m2": 1.1, "asymmetry": 0.62, "Vzz_axis": "at 62° to its shortest bond (to Fe)", "isotope": "14N", "quadrupole_coupling_size_MHz": 0.545, "highest_NQR_line_MHz": 0.493}}}, "ground_state": {"method": "r²SCAN", "program": "dft", "energy_above_hull_meV_per_atom": 0, "magnetic_order": "antiferromagnetic"}, "notes_on_the_results": {"notes": ["By Löwdin's projections, N1's p orbital along the axis of Vzz holds 1.51 electrons, and the two across it 1.38 each on average; N2's p orbital along the axis of Vzz holds 1.40 electrons, and the two across it 1.46 each on average. These counts move charge from anions to cations, so they compare only between sites with like neighbours, and to about 0.03 electron. In our tests an imbalance of under 0.2 electron followed the gradient poorly.", "Where the asymmetry is near 1, Vzz's sign and axis say little.", "The remaining notes are on the crystal's structure and ground state.", "Without a U, the gap in r²SCAN of a compound with moments on an open d shell can be several times too narrow."]}, "run_times": {"this_property": ["r²SCAN single point with electric field gradients (28 atoms, 96 k-points, spin-polarised): 50 s on 16 vCPUs (AMD EPYC).", "r²SCAN single point (28 atoms, 96 k-points, spin-polarised): 57 s on 16 vCPUs (AMD EPYC).", "Together these used 29 vCPU-minutes."]}}